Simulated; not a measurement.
{"formula": "Ba3Cu2O6", "space_group": "I4/mmm", "property": "altermagnetism and spin splitting", "method": {"name": "r²SCAN", "program": "dft", "known_error": "Its classing of a given order agreed with a second analysis for all 137 antiferromagnets in our tests, so it is as sure as the calculated order and structure."}, "notes": ["These values belong to the calculated collinear order, which may well not be the real one, and another order would have others.", "The remaining notes are on the crystal's structure and ground state.", "Without a U, r²SCAN can turn an insulating oxide or halide with moments into a metal.", "r²SCAN can give a metal moments that are too large, or that the real one lacks, and can choose the wrong order."], "values": {"is_altermagnet": false, "largest_spin_moment_within_a_sphere_μB": 0.67}, "structure": {"cell": {"a": 3.965, "c": 21.321}, "sites": [["Ba", "2a", 0, 0, 0], ["Ba", "4e", 0, 0, 0.1801], ["Cu", "4e", 0, 0, 0.3982], ["O", "4e", 0, 0, 0.3072], ["O", "8g", 0, 0.5, 0.0887]], "relaxed_in": "r²SCAN", "starting_structure": "a calculated one from the Alexandria database"}, "ground_state": {"method": "r²SCAN", "program": "dft", "energy_above_hull_meV_per_atom": 89, "magnetic_order": "antiferromagnetic"}, "notes_on_the_results": {"notes": ["In the calculated order, spins are opposed in all of the Cu–Cu pairs at 3.96 Å and in all at 4.34 Å. The real crystal's pattern can be another.", "It isn't an altermagnet, since a translation takes one spin's atoms to the other's, which makes the two spins' bands the same at every k-point. None of the orders that were searched is one."]}}